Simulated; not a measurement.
{"formula": "In", "space_group": "I4/mmm", "property": "optical response and colour of a metal", "method": {"name": "r²SCAN", "program": "dft", "known_error": "In our tests on 21 metals, its reflectance near 633 nm missed the measured one by 4 percentage points in the median, but by 19 to 28 in copper, TiN and AuAl₂, and in an earlier test by 38 in VN."}, "notes": ["The spectrum is that of independent particles, without local fields or spin–orbit coupling. The free electrons' damping isn't calculated, but taken as 0.1 eV. The transitions between bands are smeared by 0.1 eV, and their lifetimes, which would smooth peaks and dips, are left out.", "A reflectance is a flat surface's at normal incidence, and the colour is that of its mirror reflection in daylight. They and ε are means over polarisations. The film is free-standing and has that mean ε, and the sunlight is AM1.5G. The sphere is far smaller than the wavelength, and a value for a range is a mean over photon energy.", "The lowest plasmon is taken as the first energy at which ε₁ rises through zero with an ε₂ under 2, or under 5 if that zero is sharp. The strongest peak of energy loss can lie far higher. Over 8 eV ε₁ often grazes zero, so the plasmon can be many eV wide, and another zero could have counted. Its energy hasn't been tested against measurement."], "values": {"unscreened_plasma_energy_of_free_electrons_eV": 10.65, "least_unscreened_plasma_energy_over_polarisations_eV": 10.46, "polarisation_of_plasmon_and_onset": "none, as they are those of the mean ε", "lowest_plasmon_eV": 11.11, "interband_onset_eV": null, "reflectance_percent": {"450 nm": 90, "550 nm": 88, "633 nm": 90, "650 nm": 90}, "permittivity_at_633_nm": {"ε1": -41, "ε2": 15}, "interband_ε2": {"0.5 eV": 54, "0.75 eV": 35, "1 eV": 25, "1.25 eV": 26, "1.5 eV": 41, "2 eV": 13, "3 eV": 4.2, "5 eV": 0.87}, "plasmonic_quality_−ε1/ε2_at_633_nm": 2.7, "colour_CIELAB": {"L*": 96, "a*": 1, "b*": -1, "C*": 1}, "sunlight_absorbed_by_an_opaque_piece_percent": 10, "daylight_through_a_10_nm_film_percent": 14, "width_of_hyperbolic_range_eV": 0.0, "absorption_of_a_small_sphere_in_water_um2_per_um3": {"400 to 700 nm": 3.7, "700 to 1350 nm": 1.2}, "mean_interband_ε2_from_800_to_2500_nm": 33}, "measured": ["Measured: plasma energy 10.9 eV (unrestricted Drude plus two-Lorentz fit)."], "structure": {"cell": {"a": 3.286, "c": 4.871}, "sites": [["In", "2a", 0, 0, 0]], "relaxed_in": "r²SCAN", "starting_structure": "a measured one from the Crystallography Open Database"}, "ground_state": {"method": "r²SCAN", "program": "dft", "energy_above_hull_meV_per_atom": 0, "magnetic_order": "none"}, "notes_on_the_results": {"notes": ["The free electrons' plasma energy is 10.65 eV (10.5 across c and 11.0 along c). With the transitions between bands, the lowest plasmon lies at 11.11 eV, where the mean ε₁ rises through zero and ε₂, with the free electrons' part, is 0.06.", "Up to 8 eV, the mean ε₂ of the transitions between bands has a local peak of 42 at 1.5 eV. It is already over 1 at 0.3 eV, the lowest energy that is looked at, so no onset is given. But it falls under 1 higher up. Counting only energies below 5 eV, it stays there longest from 4.78 eV, and that stretch lasts up to 21 eV, as far as is looked. A clear window, in which it stays under 1 just above the plasmon, is looked for only where the plasmon lies under 5 eV.", "Between 0.5 and 5 eV, a small sphere of it in water absorbs with its most prominent peak at 1.48 eV, where its cross-section for each volume is 1.9 μm² per μm³ and ε is −44 + 46i for the polarisation that absorbs most. By 5 eV that cross-section has risen further, to 72. The sphere's plasmon needs ε₁ near −3.5 and a small ε₂."]}, "run_times": {"this_property": ["r²SCAN single point with independent-particle optics (1 atom, 13×13×13 k-mesh, 9 empty bands): 67 s on 4 vCPUs (AMD EPYC)."]}}